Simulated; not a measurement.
{"subject": "Diffusion of one Pt adatom on Pt(111) with a quarter monolayer of S", "series": ["Adatoms on Pt(111) with a quarter monolayer of S, in which the adatom changes", "Pt adatoms on Pt(111), with a quarter monolayer of an adsorbate, in which the adsorbate changes"], "substrate": "The cell has Pt₆₄S₄ and one adatom, in 11.10 × 11.10 Å at 60°, and is 23.9 Å high. It was cut from the fcc crystal (a = 3.926 Å in r²SCAN+rVV10), with close-packed rows along x, and its lowest 32 atoms are held. The added element's arrangement is a chosen model, p(2×2) and begun in the fcc hollows, and wasn't compared with others, such as mixed, clustered or misfitted ones. The clean slab was relaxed in each semilocal method, also from one random shake, which found nothing lower by over 0.02 eV. No other reconstruction was tried, whatever the real face does.", "method": {"r²SCAN+rVV10": "Plane-wave PAW in the DFT code, with a cutoff of 570 eV (the middle of a smooth one), 3 × 3 k-points centred on Γ, Gaussian smearing of 0.15 eV extrapolated to zero, and a dipole correction. Sites and saddles were run without spin, unless a test of each found a lower magnetic state. Each site and saddle is converged to 0.03 eV/Å on DFT's own forces, and each saddle's DFT curvature along its path is negative or nearly zero, unless a doubt says otherwise. Forces had an SCF tolerance of 1e-6 eV an atom, which is looser than the default. Each energy had the default, and the program's search for lower electronic states.", "PBEsol": "Converged in the same way at its own lattice constant (-0.2%), with a cutoff of 420 eV. Its points began at r²SCAN+rVV10's, and it had no search of its own for other sites or paths.", "RPBE": "Converged in the same way at its own lattice constant (+1.7%), with a cutoff of 420 eV. Its points began at r²SCAN+rVV10's, and it had no search of its own for other sites or paths.", "search": "The learned potential PET-MAD-S v1.6.0, corrected to this case's 17 r²SCAN+rVV10 points, proposed the structures. From 11 unlike places it found 5 sites and traced 9 paths between sites. Exchange with the surface's atoms isn't covered. Every energy here is DFT's, but which sites a saddle joins, and the stability of each point in other directions, rest on that corrected potential.", "left_out": "The energies have no zero-point or thermal part, and no spin–orbit coupling. The cell is neutral, and the surface has no defects but those named."}, "known_errors": ["No measurement on a strained, capped, alloyed or partly covered metal was compared. Against 87 measured barriers on flat faces, mostly of metals, r²SCAN+rVV10's median error is 26% (0.08 eV), more often too high than too low, which misses our mark of 20%. Between cases that share an adatom or a substrate and differ by over 0.1 eV, it has the right order in 169 of 186 pairs, with a mean error of 47% of the mean difference. The measurements have errors too, and those of different laboratories sometimes differ severalfold. On the 67 that all three have, the median errors are 25% in r²SCAN+rVV10, 26% in PBEsol and 19% in RPBE.", "Against 26 measured adsorption energies of metal atoms, nearly all on metals, r²SCAN+rVV10's median error is 26% (0.53 eV; always guessing the measured median gives 15%), and it binds too strongly in 21. That misses our mark of 10%.", "A harder search from other starts, begun on another potential, was made for 24 random cases of this sort. It changed none of 31 barriers by over 0.03 eV, and 2 more had a value in only one of the searches. Rearranged structures are only met by chance, and it met one over 0.1 eV below the usual search's lowest in 1 of those cases. In one its lowest site was 1.6 eV (20%) higher.", "In 15 random cases on flat metals, two more layers with a finer k-mesh and more vacuum changed barriers by a mean of 0.01 eV (2% of their mean size) and at most 0.03 eV, and adsorption energies by a mean of 0.04 eV (1% or less of their mean size) and at most 0.14 eV. In 1 case the larger cell gave no barrier. In one more the two cells' lowest sites were unlike structures, 2.8 eV apart.", "In 11 random cases on flat metals, a wider cell changed barriers by a mean of 0.01 eV (3% of their mean size) and at most 0.07 eV, and adsorption energies by a mean of 0.04 eV (1% of their mean size) and at most 0.11 eV. In one more the two cells' lowest sites were unlike structures, 1.1 eV apart."], "meanings": "An adsorption energy is from the clean slab and the free atom, and is negative where the atom binds. A barrier for hopping is the highest saddle on the lowest route that was found from the adatom's lowest site to a copy of it, less that site's energy. A structure counts as rearranged, and not as a site, if an atom of the slab has left its place, or if the adatom lies over 2 Å below where it would touch the slab from above (by covalent radii). The capping S isn't counted in that height, so a site may lie between the caps or under them. At a site the S may have moved to the next hollow, but not off the slab.", "doubts": ["Some of these results are doubtful; see the notes after them."], "energies_eV": {"barrier for hopping, in the easiest direction": {"r²SCAN+rVV10": 0.462, "PBEsol": 0.603, "RPBE": 0.358}, "adsorption energy": {"r²SCAN+rVV10": -4.401, "PBEsol": -4.727, "RPBE": -3.394}}, "agreement_between_methods": ["The barrier for hopping spans 0.245 eV among these 3 methods, or 52% of their mean size.", "The adsorption energy spans 1.333 eV among these 3 methods, or 32% of their mean size.", "They agree on the sign of each energy that more than one of them gives."], "rates_per_second": {"about": "At 25, 100, 250 and 400 °C, for crossing one copy of that saddle from the site that its barrier counts from, by transition-state theory with no tunnelling or recrossing. Every method takes r²SCAN+rVV10's prefactors, which treat the adatom alone, on a held slab, as a quantum harmonic oscillator. The prefactors haven't been checked against measurements, and an error of 0.1 eV in a barrier changes a rate 49-fold at 25 °C and 5.6-fold at 400 °C.", "hopping, in the easiest direction": {"prefactor": "1.9e12, 1.9e12, 1.9e12, 1.9e12 (from vibrations of 2.1, 3.8 and 4.0 THz at the site, and 3.4 and 4.8 THz across the saddle)", "r²SCAN+rVV10": "3.0e4, 1.1e6, 6.8e7, 6.7e8", "PBEsol": "1.2e2, 1.4e4, 3.0e6, 5.9e7", "RPBE": "1.7e6, 2.8e7, 6.9e8, 4.0e9", "fastest_over_slowest": "1.4e4, 2.0e3, 2.3e2, 68"}}, "routes_in_r²SCAN+rVV10": {"barrier for hopping, in the easiest direction": "Routes of this height span the whole plane. On the corrected potential one of them has 8 moves, of 0.2, 0.6, 2.1, 0.6, 0.2, 0.5, 1.9 and 0.5 Å, and advances by (2.8, 4.8) Å. A move of under 0.3 Å is the surface's own rearrangement, such as a dimer's flip."}, "sites_and_saddles_in_r²SCAN+rVV10": {"lowest site": {"nearest_neighbours_A": "1 S at 2.26, 1 S at 2.37, 1 Pt at 2.58, 1 Pt at 2.72, 1 Pt at 2.89", "height_over_the_clean_slab's_outermost_atom_A": 0.47, "most_displaced_atom_of_the_slab": "S, by 0.90 Å", "adatom's_Bader_charge_e": 0.1, "adatom's_Hirshfeld_moment_muB": 0.0, "change_in_the_work_function_eV": 0.0, "atoms_around_the_adatom_A": "Pt 0.00 0.00 0.00; S -1.17 -1.92 -0.12; S 0.97 2.13 -0.34; Pt 1.05 -0.82 -2.22; Pt -0.49 1.67 -2.10; Pt -1.91 -0.83 -2.01; Pt 2.41 1.59 -2.01; Pt -0.41 -3.18 -1.90; Pt -3.17 1.56 -2.02"}, "saddle of the hop": {"energy_over_the_lowest_site_eV": 0.462, "nearest_neighbours_A": "1 S at 2.14, 1 Pt at 2.49", "height_over_the_clean_slab's_outermost_atom_A": 0.74, "most_displaced_atom_of_the_slab": "S, by 0.73 Å", "adatom's_Bader_charge_e": 0.01, "adatom's_Hirshfeld_moment_muB": 0.0, "change_in_the_work_function_eV": -0.21, "adatom's_rough_share_of_the_motion_along_the_path": 0.94, "atoms_around_the_adatom_A": "Pt 0.00 0.00 0.00; S 1.82 1.05 -0.40; Pt -0.11 -0.07 -2.49; Pt 1.31 2.37 -2.19; Pt 2.71 -0.05 -2.19; Pt -2.81 -0.09 -2.25; Pt -1.49 -2.39 -2.25; Pt -1.47 2.33 -2.40; Pt 1.29 -2.44 -2.40"}}, "clean_surface": {"work_function_eV": {"r²SCAN+rVV10": 5.18, "PBEsol": 5.07, "RPBE": 4.98}}, "free_atom": {"moment_muB": {"r²SCAN+rVV10": 2.0, "PBEsol": 2.0, "RPBE": 2.0}, "has_fractional_occupations_in": ["PBEsol"]}, "notes_on_the_results": {"doubts": ["For the lowest site, saddle of the hop and clean slab, the program warned in r²SCAN+rVV10 that it couldn't rule out a lower magnetic state."]}, "run_times": ["r²SCAN+rVV10 relaxation of a bulk metal in the DFT code (1 atoms): 10 s on 8 vCPUs (AMD EPYC).", "r²SCAN+rVV10 relaxation of a clean slab (68 atoms): 1,325 s on 16 vCPUs (AMD EPYC).", "search for sites and paths on the learned potential PET-MAD-S v1.6.0 (69 atoms): 223 s on 8 vCPUs (Intel Xeon).", "r²SCAN+rVV10 single points that steer the search in the DFT code, 5 runs (69 atoms): 94 to 1,176 s each on 16 vCPUs (AMD EPYC, AMD EPYC 9755, Intel Xeon).", "search for sites and paths on the learned potential PET-MAD-S v1.6.0, corrected to the DFT points so far, 3 runs (69 atoms): 199 to 284 s each on 8 vCPUs (AMD EPYC, Intel Xeon).", "r²SCAN+rVV10 points that settle a minimum, and its search for lower states, in the DFT code (69 atoms): 2,206 s on 16 vCPUs (Intel Xeon).", "r²SCAN+rVV10 points that settle a saddle, and its search for lower states, in the DFT code, 2 runs (69 atoms): 1,527 to 2,740 s each on 16 vCPUs (AMD EPYC, Intel Xeon).", "r²SCAN+rVV10 single point of a clean slab, with the search for lower states, in the DFT code (68 atoms): 2,494 s on 16 vCPUs (AMD EPYC 9755).", "r²SCAN+rVV10 states of a free atom in the DFT code (1 atoms): 323 s on 8 vCPUs (AMD EPYC).", "r²SCAN+rVV10 single points for the adatom's vibrations in the DFT code, 2 runs (69 atoms): 415 to 598 s each on 16 vCPUs (AMD EPYC 9755, Intel Xeon 6975P-C).", "PBEsol relaxation of a bulk metal in the DFT code (1 atoms): 7 s on 8 vCPUs (AMD EPYC).", "PBEsol relaxation of a clean slab, 2 runs (68 atoms): 37 to 394 s each on 16 vCPUs (AMD EPYC 9755, Intel Xeon).", "PBEsol single point of a clean slab, with the search for lower states, in the DFT code (68 atoms): 410 s on 16 vCPUs (Intel Xeon 6975P-C).", "PBEsol states of a free atom in the DFT code (1 atoms): 16 s on 8 vCPUs (AMD EPYC).", "PBEsol points that settle a minimum, and its search for lower states, in the DFT code (69 atoms): 281 s on 16 vCPUs (AMD EPYC).", "PBEsol points that settle a saddle, and its search for lower states, in the DFT code, 2 runs (69 atoms): 313 to 432 s each on 16 vCPUs (AMD EPYC, Intel Xeon).", "RPBE relaxation of a bulk metal in the DFT code (1 atoms): 8 s on 8 vCPUs (AMD EPYC).", "RPBE relaxation of a clean slab, 2 runs (68 atoms): 51 to 275 s each on 16 vCPUs (AMD EPYC, AMD EPYC 9755).", "RPBE single point of a clean slab, with the search for lower states, in the DFT code (68 atoms): 532 s on 16 vCPUs (AMD EPYC 9755).", "RPBE states of a free atom in the DFT code (1 atoms): 24 s on 8 vCPUs (AMD EPYC).", "RPBE points that settle a minimum, and its search for lower states, in the DFT code (69 atoms): 336 s on 16 vCPUs (AMD EPYC).", "RPBE points that settle a saddle, and its search for lower states, in the DFT code, 2 runs (69 atoms): 886 to 1,672 s each on 16 vCPUs (Intel Xeon)."]}